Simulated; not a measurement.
{"formula": "Ca3Au7Sn3", "space_group": "P6_3/m", "property": "Mössbauer parameters", "of": {"nucleus": "197Au"}, "method": {"name": "r²SCAN", "program": "dft", "known_error": "Those of linear gold(I) were 11 to 38% too small, and those of square-planar gold(III) up to 1.9 mm/s off, most of all where the measured one is near zero."}, "notes": ["Spin–orbit coupling is left out, which can move the gradients at and beside Au and Sn. In our tests it moved some heavy elements' by next to nothing, and Bi's in Bi₂Se₃ by over half.", "The line was fitted to shifts from −1.47 to +2.45 mm/s, so one outside that range may be further off."], "caution": "Some of these results are doubtful; see the notes after them.", "structure": {"cell": {"a": 8.181, "c": 9.775}, "sites": [["Ca", "6h", 0.3273, 0.0246, 0.25], ["Au", "2c", "1/3", "2/3", 0.25], ["Au", "12i", 0.014, 0.6693, 0.0957], ["Sn", "2b", 0, 0, 0], ["Sn", "4f", "1/3", "2/3", 0.5325]], "relaxed_in": "r²SCAN", "starting_structure": "a guess, made by putting other elements into another crystal's structure, and relaxing or resizing it with learned potentials"}, "values": {"sites": {"Au1": {"isomer_shift_mm_per_s": null, "quadrupole_splitting_mm_per_s": -1.88, "Vzz_1e21_V_per_m2": -17.7, "asymmetry": 0, "Vzz_axis": "along c (towards a neighbouring Sn)"}, "Au2": {"isomer_shift_mm_per_s": null, "quadrupole_splitting_mm_per_s": 0.57, "Vzz_1e21_V_per_m2": 4.98, "asymmetry": 0.66, "Vzz_axis": "at 84° to its shortest bond (to Sn)"}}}, "ground_state": {"method": "r²SCAN", "program": "dft", "energy_above_hull_meV_per_atom": 15, "magnetic_order": "none"}, "notes_on_the_results": {"notes": ["The parameters are for atoms at rest. Velocities are for the γ ray of 77.3 keV. The splitting has the sign of eQVzz, for the ground level's tabulated quadrupole moment Q of +547 mb (Stone, IAEA, INDC(NDS)-0833, 2021). A site's number counts its element's sites in the structure's order.", "At Au1 the isomer shift comes out as +3.23 mm/s.", "At Au2 the isomer shift comes out as +3.17 mm/s.", "At Au2, a coarser mesh of k-points changes the quadrupole splitting by 0.06 mm/s.", "By Löwdin's projections in the DFT code, Au1's d orbitals hold 9.68 electrons, and dxy + dx²−y² − (dxz + dyz)/2 − dz² is +0.07, with z along the axis of Vzz; Au2's d orbitals hold 9.71 electrons, and dxy + dx²−y² − (dxz + dyz)/2 − dz² is −0.01, with z along the axis of Vzz. These counts move charge from anions to cations, so they compare only between sites with like neighbours, and to about 0.03 electron. A positive imbalance makes Vzz more positive, but uneven p orbitals, which aren't counted, often outweigh it.", "The isomer shift is against a source in Pt, from the density at the nucleus by a straight line that is fitted to the measured shifts of 12 sites. It misses those by nearly a fifth of their range, so the shift isn't given as a value."]}, "run_times": {"this_property": ["r²SCAN single point with electric field gradients (26 atoms, 294 k-points): 2.5 min on 4 vCPUs (Intel Xeon).", "r²SCAN single point with electric field gradients on a coarser k-mesh as a check (26 atoms, 5×5×5 k-mesh): 65 s on 4 vCPUs (Intel Xeon).", "r²SCAN single point (26 atoms, 180 k-points): 46 s on 16 vCPUs (Intel Xeon).", "Together these used 27 vCPU-minutes."]}}